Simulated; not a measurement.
{"formula": "Ba2NiPtO6", "space_group": "P-3m1", "property": "orbital make-up of the electronic states", "method": {"name": "r²SCAN+U (U = 2.4 eV on Ni), with Löwdin's projections of the states", "program": "our DFT code", "known_error": "In our tests on eleven compounds of Cr to Ni, VASP's U, which acts on other orbitals than our DFT code's, gave the d states 1 to 9 points more of the valence edge, in one made the lowest empty state another band's, and moved the d states' centre up by up to 0.4 eV and the anion's p down by up to 0.6 in the five where those were compared, while another choice of orbitals often changes a share by 10 to 60% of itself."}, "notes": ["Our DFT code projects the states on free atoms' orbitals, made orthogonal by Löwdin's method, and our own script averages over energy, so counts and shares are approximate.", "A shell's centre is the mean energy of the middle 80% of its filled states, over all its element's atoms, and its marks are the means around their 10% and 90% points. Its count includes its share of the bonds, so a formally empty shell has one too.", "What a shell has below the lowest energy that is counted, as in the 2s bands of N, O and F, is left out, so its count can be short.", "Energies are from the valence-band top, and states are counted down to −12 eV, or −17 for Ba 5p. A shell may have gaps between its marks, so its centre is a mean and needn't be a level. Weight in a distant band can pull a mark far out, and the centre too.", "The U lowers the filled states of the shell that it acts on and raises the empty ones, so these figures depend on its size.", "The shares of the highest filled and the lowest empty state are means over any states that are degenerate with them. Those within 0.3 eV can differ, since a flatter band nearby can outweigh that state.", "The rest of the states lies in shells that aren't named, such as most elements' outer s, or in no orbital, as between the atoms. Most metals' empty p shells aren't projected on, so their neighbours' counts and shares take in part of that weight.", "The empty d shell of Ba is projected on for the shares, and not for the counts.", "The d shell of Ba is wide enough to take in part of the neighbours' states, so its weight in the filled states can be too high.", "These states are calculated without spin–orbit coupling, which would split Ba 5p and Pt 5d.", "The remaining notes are on the crystal's structure and ground state.", "In a compound of low-spin Fe, Co or Ni without moments, the gap in r²SCAN+U can be too wide as well as too narrow.", "With spin–orbit coupling a gap in r²SCAN+U is usually too narrow, so it needn't be nearer the real one than the gap without."], "values": {"filled_shells": {"Ba 5p": {"electrons_per_atom": 5.9, "centre_eV": -11.29, "lower_mark_eV": -11.6, "upper_mark_eV": -10.4}, "Ni 3d": {"electrons_per_atom": 8.0, "centre_eV": -3.99, "lower_mark_eV": -6.0, "upper_mark_eV": -1.7}, "Pt 5d": {"electrons_per_atom": 7.6, "centre_eV": -3.64, "lower_mark_eV": -6.2, "upper_mark_eV": -0.3}, "O 2p": {"electrons_per_atom": 5.0, "centre_eV": -2.88, "lower_mark_eV": -5.7, "upper_mark_eV": -0.7}}, "shares_within_0.3_eV_of_the_valence_band_top_percent": {"O 2p": 58, "Pt 5d": 32, "Ni 3d": 5, "Ba 5d": 2, "the rest": 2}, "shares_within_0.3_eV_of_the_conduction_band_bottom_percent": {"Ni 3d": 47, "O 2p": 44, "Ba 5d": 3, "Pt 5d": 1, "the rest": 5}, "shares_of_the_highest_filled_state_percent": {"O 2p": 63, "Pt 5d": 24, "Ni 3d": 9, "Ba 5d": 2, "the rest": 3}, "shares_of_the_lowest_empty_state_percent": {"Ni 3d": 50, "O 2p": 40, "Ba 5d": 3, "the rest": 6}}, "structure": {"cell": {"a": 5.672, "c": 5.134}, "sites": [["Ba", "2d", "1/3", "2/3", 0.2148], ["Ni", "1a", 0, 0, 0], ["Pt", "1b", 0, 0, 0.5], ["O", "6i", 0.1495, 0.8505, 0.7703]], "relaxed_in": "r²SCAN+U (U = 2.4 eV on Ni)", "starting_structure": "a calculated one from the Alexandria database"}, "ground_state": {"method": "r²SCAN+U", "program": "our DFT code", "energy_above_hull_meV_per_atom": 14, "magnetic_order": "none"}, "notes_on_the_results": {"notes": ["The highest energy at which Ba 5p holds most of the states is −10.96 eV, and the next band begins 3.60 eV above that."]}, "run_times": {"this_property": ["Our DFT code, r²SCAN+U single point with density of states, 2 runs (10 atoms, 5×5×5 k-mesh, 11×11×11 k-mesh for the density of states): 10 to 13 s each on 16 vCPUs (AMD EPYC).", "Of these, the runs added for the analysis of the shells (methods run: r²SCAN+U) used 2.7 vCPU-minutes.", "Of these, the runs added for the analysis of the band edges (methods run: r²SCAN+U) used 3.5 vCPU-minutes.", "A calculation may also rest on runs that weren't added for it."]}}